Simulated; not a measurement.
{"formula": "Ca3Dy2UN6", "space_group": "C2/m", "property": "refractive index and optical absorption", "method": {"name": "r²SCAN by independent particles, moved to HSE06's gap, without excitons, local fields, phonons or spin–orbit coupling", "program": "our DFT code", "known_error": "We have no test with 4f electrons held in the core, and in our tests on 54 other crystals with direct gaps over 1.2 eV, it missed the refractive index measured below the gap by 3% on average."}, "notes": ["The onsets share the error of HSE06's gap. In our three tests on gaps that end in an empty f level, HSE06 without spin–orbit coupling lay 0 to 1.1 eV above the measured optical gap.", "Coordinates of k are in the reciprocal axes of the conventional cell.", "The remaining notes are on the crystal's structure and ground state.", "Dy is calculated as trivalent, with its 4f electrons held in the core, so their moment and levels are left out. Its PAW file is pslibrary's, regenerated with an added f projector that was set by agreement with VASP.", "In our tests against measurement, r²SCAN bound U₂N₃ too strongly, by 0.12 to 0.15 eV per atom, though it had UN's formation energy right.", "The gap in r²SCAN is typically 20 to 30% too narrow, by our tests.", "With spin–orbit coupling a gap in r²SCAN is usually too narrow, so it needn't be nearer the real one than the gap without.", "The ground state's values with spin–orbit coupling are our DFT code's without it, plus the changes that VASP finds in r²SCAN, since our DFT code can't add it with our PAW files that hold 4f electrons in the core."], "caution": "The crystal's structure or ground state is in some doubt; see the notes after the results.", "values": {"refractive_index_at_long_wavelengths": 2.53, "electronic_permittivity": 6.4, "refractive_index_at_589_nm": 2.72, "refractive_index_at_589_nm_by_polarisation": {"perpendicular to the ab plane": 2.61, "along a": 2.77, "along b": 2.77}, "birefringence_at_long_wavelengths": 0.122, "birefringence_at_589_nm": 0.159, "abbe_number": 8.3, "onset_of_direct_absorption_at_1_per_μm_eV": 2.78, "onset_above_band_gap_eV": 0.08, "onset_of_direct_absorption_at_10_per_μm_eV": 3.0, "direct_absorption_at_589_nm_per_μm": 0, "efficiency_of_an_ideal_solar_cell_0.5_μm_thick_by_direct_absorption_percent": 7.3}, "structure": {"cell": {"a": 5.998, "b": 10.391, "c": 6.02, "beta": 109.45}, "sites": [["Ca", "2a", 0, 0, 0], ["Ca", "4g", 0, 0.3331, 0], ["Dy", "4h", 0, 0.1667, 0.5], ["U", "2d", 0, 0.5, 0.5], ["N", "4i", 0.2643, 0, 0.7154], ["N", "8j", 0.2286, 0.3449, 0.7208]], "relaxed_in": "r²SCAN", "starting_structure": "a calculated one from the Alexandria database"}, "ground_state": {"method": "r²SCAN", "program": "our DFT code", "energy_above_hull_meV_per_atom": 0, "magnetic_order_without_4f_moments": "none"}, "repeats": [{"of": "an absorption spectrum", "report": ["Optical spectrum by independent particles, in VASP with r²SCAN, on the structure that r²SCAN relaxed in our DFT code, without excitons, local fields, phonons or spin–orbit coupling. It takes from our DFT code what the highest bands add to ε₁. VASP's own direct gap at our DFT code's k-point is 1.74 eV, against 1.74 in our DFT code. VASP's spectrum is moved to the first run's gaps in HSE06, which weren't repeated here.", "It gives: Kane energy of the transition across the least direct gap, 0.08 eV; photon energy at which absorption reaches 1 per μm, 2.81 eV; height of the onset of absorption above the band gap, 0.11 eV; absorption coefficient at 589 nm, 0.00 per μm; spread of the onset of absorption between polarisations, 0.03 eV; refractive index at 589 nm, 2.71; birefringence at 589 nm, 0.151; electronic permittivity by independent particles, 6.36; Abbe number, 8.7; long-wave birefringence by independent particles, 0.117; limiting solar efficiency of a film 500 nm thick, 6.8%.", "The f projector that our DFT code uses for Dy was set by agreement with VASP, so the two codes aren't wholly independent here."]}], "notes_on_the_results": {"notes": ["Every transition is moved up by 1.02 eV, which makes the least direct gap 2.76 eV, as in HSE06. The band gap in HSE06 is 2.70 eV, and without phonons nothing is absorbed between the two.", "The transition across r²SCAN's least direct gap, at the zone-boundary point k = (0, 1, 0.5), is weak: its Kane energy 2|p|²/m is 0.08 eV, as a mean over polarisations. The first transition at that point whose mean Kane energy is 1 eV or more lies 1.94 eV higher.", "The polarisations' onsets lie close together: their spread, from where one reaches 1 per μm to where all do, is 0.05 eV.", "Up to 10 eV, the mean ε₂, smoothed by 0.1 eV, has peaks of 7.1 at 3.7 eV, 7.0 at 4.7 eV and 6.3 at 6.1 eV.", "Sunlight (AM1.5G) offers 4.0 mA/cm² above the band gap of 2.70 eV, of which a film 500 nm thick on a mirror, with no reflection at its front, absorbs 3.3 by direct transitions. With only the radiative loss of a perfect absorber with that gap, a film's efficiency would be 7.3%.", "With an empty 5f shell, the real absorption can begin far under HSE06's gap. UO₃'s begins about 1 eV under it (Wei et al., Chem. Sci. 16, 6744, 2025), and uranyl salts absorb from 2.5 eV (Skrodzki et al., Sci. Rep. 8, 11629, 2018), though our HSE06 gives UO₂F₂ a gap of 5.0 eV. If p, d or f levels of uranium form a band edge, spin–orbit coupling mixes them, which can brighten a weak or forbidden transition, though not one that parity forbids. The 4f electrons of Dy are held in the core, so every transition from or to them is missing, and the real crystal can absorb light below these onsets. r²SCAN misplaces the f levels of uranium, so the transitions from or to them are unreliable.", "Spin–orbit coupling, which is left out, narrows the least direct gap by an estimated 0.17 eV, and may move the onsets by as much. The Abbe number would be lower, with the edge so near to blue light.", "The remaining notes are on the crystal's structure and ground state.", "The ground state's band edges weren't searched for again with spin–orbit coupling, so its gap with that may be too wide."]}, "run_times": {"this_property": ["Our DFT code, HSE06 single point with band energies (12 atoms, 4×4×4 k-mesh, bands at 3 k-points): 79 s on 16 vCPUs (Intel Xeon).", "Our DFT code, r²SCAN single point with independent-particle optics (12 atoms, 96 k-points, 48-point k-mesh for the optics, 123 bands, k·p interpolation between the k-points): 86 s on 4 vCPUs (Intel Xeon).", "Our DFT code, r²SCAN single point with independent-particle optics (12 atoms, 96 k-points, 1 k-point for the optics, 55 empty bands): 31 s on 4 vCPUs (Intel Xeon).", "Together these used 29 vCPU-minutes."]}}